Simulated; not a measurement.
{"formula": "Hf7ZrO16", "space_group": "P-1", "property": "doping limits", "method": {"name": "r²SCAN supercells of the charged native defects, at one k-point, corrected for their size, and set against HSE06's band edges", "program": "VASP 6.6.1, with our DFT code for the band edges and the permittivity, and pydefect 0.10.1 for the correction", "known_error": "Where two crystals' limits differed by 0.75 eV or more, the one with the lower value had reached the higher measured carrier density in 26 of 26 p-type pairs, mostly against three oxides, and 36 of 47 n-type ones, and in wide gaps the limits can be too hopeful by 0.7 eV or more."}, "notes": ["The limits are from vacancies of Hf, Zr and O; interstitial Hf, Zr and O; the antisites O on Hf, O on Zr, Hf on O and Zr on O. Of the sites of Hf and O, only three each were calculated. Net charges are in brackets, with any spin. With its electrons paired, each is taken at its usual charges, or, if it has none, at growing charges of both signs, up to one that is too great for it, and beyond 4 only as far as its ions' full charges lead. Unpaired electrons are tried where one of those states has a level for them. A listed state needn't be the defect's stable one anywhere in the gap, and at a high charge may include carriers that the host traps beside it. The supercell has 96 atoms, and its images lie 10.2 Å apart. There, at one mean-value k-point, away from Γ, VASP relaxed 125 defect structures with PBEsol, and then, with r²SCAN, each defect's best at each charge that it held. A relaxation stops, often at its first step in the second functional, once it is predicted to gain under 4 meV more in the first or 8 meV in the second, and that gain is counted. One that runs out of steps may have up to 50 meV left. The size correction (after Kumagai and Oba) uses a static permittivity of 15 to 20 by axis.", "A limit is the Fermi level at which the first of these native defects costs nothing, and says nothing of whether a dopant dissolves or is shallow.", "The remaining notes are on the crystal's structure and ground state.", "The gap in r²SCAN is typically 20 to 30% too narrow, by our tests."], "caution": "Some of these results are doubtful; see the notes after them.", "structure": {"cell": {"a": 8.501, "b": 8.502, "c": 9.49, "alpha": 110.88, "beta": 108.04, "gamma": 104.81}, "sites": [["Hf", "2i", 0.1248, 0.1172, 0.284], ["Hf", "2i", 0.1249, 0.6171, 0.784], ["Hf", "2i", 0.1667, 0.4087, 0.0337], ["Hf", "2i", 0.166, 0.9085, 0.5341], ["Hf", "2i", 0.3331, 0.091, 0.9659], ["Hf", "2i", 0.3327, 0.59, 0.4655], ["Hf", "2i", 0.375, 0.3833, 0.7161], ["Zr", "2i", 0.3758, 0.8832, 0.2169], ["O", "2i", 0.0886, 0.1317, 0.887], ["O", "2i", 0.0887, 0.6315, 0.387], ["O", "2i", 0.1094, 0.6458, 0.0139], ["O", "2i", 0.1103, 0.1475, 0.5154], ["O", "2i", 0.1317, 0.345, 0.2349], ["O", "2i", 0.1318, 0.8452, 0.7348], ["O", "2i", 0.2442, 0.9525, 0.3635], ["O", "2i", 0.2447, 0.4518, 0.8629], ["O", "2i", 0.2551, 0.0494, 0.1371], ["O", "2i", 0.2552, 0.5479, 0.637], ["O", "2i", 0.3667, 0.1546, 0.7648], ["O", "2i", 0.3678, 0.6529, 0.2649], ["O", "2i", 0.3896, 0.3528, 0.4847], ["O", "2i", 0.3895, 0.8528, 0.9837], ["O", "2i", 0.4098, 0.8668, 0.612], ["O", "2i", 0.4113, 0.368, 0.1122]], "relaxed_in": "r²SCAN", "starting_structure": "an ordered model of a disordered alloy, made by putting other elements into a structure from the Materials Project or the Crystallography Open Database and relaxing it with the learned potential PET-OMat"}, "values": {"host_band_gap_eV": 5.58, "p_type_limit_above_valence_band_eV": 0.92, "n_type_limit_below_conduction_band_eV": 0.0, "growth_for_these_limits": "the best for each doping", "are_only_lower_bounds": true}, "ground_state": {"method": "r²SCAN", "program": "our DFT code", "energy_above_hull_meV_per_atom": 0, "magnetic_order": "none"}, "notes_on_the_results": {"notes": ["Aligned by the mean electrostatic potential, HSE06's valence-band top lies 0.69 eV below r²SCAN's, and its conduction-band bottom 0.43 eV above r²SCAN's, whose gap is 4.46 eV with the supercell's settings. These values leave out spin–orbit coupling, which hardly changes the ground state's gap. HSE06 can make a gap this wide too narrow, and both limits too hopeful. In our tests the limits were up to 0.7 eV too hopeful in main-group oxides and nitrides, and the gaps fell shortest in salts, while those of titanates and a tantalate were about right. The chemical potentials are bounded by the crystal's competing phases, calculated in our DFT code with r²SCAN at 0 K, and by O₂ at 1000 K and 1 bar, with free energies from CODATA and the NIST-JANAF tables. Any lower form of its own formula is ignored.", "p-type limit: 0.92 eV, counted from the valence-band top into the gap. With the Fermi level there, the O vacancy (2+) costs nothing. This is in the growth that favours p-type doping most, with chemical potentials, counted from the elements at 0 K, of −9.21 eV for Hf, −9.03 eV for Zr and −1.10 eV for O, in equilibrium with O₂ gas at 1000 K and 1 bar, solid HfO₂ from the Materials Project and solid ZrO₂ from the Materials Project.", "In that growth, with the Fermi level at the valence-band top, the formation energies, in the order in which the donors would pin it, are −1.85 eV for the O vacancy (2+), −2.75 eV for Hf on O (6+), −2.41 eV for Zr on O (6+), −1.56 eV for interstitial Hf (4+), −1.22 eV for interstitial Zr (4+), 0.75 eV for Hf on O (5+, spin 1/2), 0.87 eV for Zr on O (5+, spin 1/2), 1.72 eV for interstitial Hf (3+, spin 1/2), 1.73 eV for interstitial Zr (3+, spin 1/2), 3.45 eV for Hf on O (4+), 3.58 eV for Zr on O (4+), 1.59 eV for the O vacancy (+, spin 1/2), 6.35 eV for Zr on O (3+, spin 1/2), 6.47 eV for Hf on O (3+, spin 1/2), 9.83 eV for Zr on O (2+), 10.16 eV for Hf on O (2+), 13.82 eV for Zr on O (+, spin 1/2) and 14.20 eV for Hf on O (+, spin 1/2). Around the O vacancy (2+), its 2 nearest Hf (at first 2.04 to 2.14 Å away) move about 0.2 Å outwards, and its nearest Zr (at first 2.06 Å away) moves about 0.25 Å outwards.", "n-type limit: 0.00 eV, counted from the conduction-band bottom into the gap, and so inside the band. Only with the Fermi level there would the Zr vacancy (4−) cost nothing. In a gap this wide, the error in that edge leaves it open whether n-type doping is hindered. This is in the growth that favours n-type doping most, with chemical potentials, counted from the elements at 0 K, of −0.57 eV for Hf, −0.39 eV for Zr and −5.42 eV for O, in equilibrium with solid HfO₂ from the Materials Project, solid ZrO₂ from the Materials Project and solid ZrO (structure by analogy). The limit depends on how stable solid ZrO really is, for which only a predicted structure was used.", "In that growth, with the Fermi level at the conduction-band bottom, the formation energies, in the order in which the acceptors would pin it, are 0.01 eV for the Zr vacancy (4−), 0.14 eV for the Hf vacancy (4−), 0.94 eV for O on Zr (6−), 1.16 eV for O on Hf (6−), 0.52 eV for interstitial O (2−), 4.22 eV for O on Zr (5−, spin 1/2), 4.38 eV for O on Hf (5−, spin 1/2), 3.87 eV for the Zr vacancy (3−, spin 1/2), 3.94 eV for the Hf vacancy (3−, spin 1/2), 6.52 eV for O on Hf (4−), 6.55 eV for O on Zr (4−), 8.84 eV for Zr on O (4−), 5.36 eV for Zr on O (2−), 8.36 eV for Zr on O (3−, spin 1/2), 6.02 eV for Hf on O (2−), 9.73 eV for O on Zr (3−, spin 1/2), 10.09 eV for O on Hf (3−, spin 1/2), 4.12 eV for interstitial O (−, spin 1/2), 5.45 eV for Zr on O (−, spin 1/2), 6.12 eV for Hf on O (−, spin 1/2), 12.70 eV for O on Zr (2−), 12.81 eV for O on Hf (2−), 16.64 eV for O on Zr (−, spin 1/2) and 16.74 eV for O on Hf (−, spin 1/2). Where a defect costs more at a greater charge, by these energies it never takes that charge with the Fermi level in the gap. Around the Zr vacancy (4−), its 7 nearest O (at first 2.05 to 2.26 Å away) move about 0.2 Å outwards.", "O on Hf (2+), O on Hf (+), O on Zr (2+) and O on Zr (+) are left out, since each doesn't hold that charge here, and takes electrons from the valence band or from distant atoms. Hf on O (4−) and Hf on O (3−) are left out, since each doesn't hold that charge here, and gives electrons to the conduction band or to distant atoms. Whether a defect holds a charge was tested only in PBEsol or r²SCAN, so a state that is left out might be held with the Fermi level between r²SCAN's band edge and HSE06's. The n-type limit lies beyond r²SCAN's own band edge, so such a state could pin the Fermi level sooner. A hole or an electron in a wide orbital that is made of a band's own states is taken to move with that band's edge from r²SCAN to HSE06. The formation energies above include that change, which is 0.87 eV for Zr on O (4−) and 0.43 eV for Zr on O (3−, spin 1/2).", "A self-trapped electron in the perfect crystal, which isn't counted here, costs nothing with the Fermi level 0.35 eV below the conduction-band bottom, so by this method it pins the Fermi level there first."]}, "run_times": {"this_property": ["Our DFT code, r²SCAN single point (48 atoms, 3×3×3 k-mesh): 46 s on 4 vCPUs (Intel Xeon 6975P-C).", "Our DFT code, HSE06 single point with band energies (48 atoms, 12 k-points, bands at 3 k-points): 4.9 min on 32 vCPUs (AMD EPYC).", "Our DFT code, r²SCAN single point with band energies (48 atoms, 36 k-points, bands at 4 k-points): 65 s on 4 vCPUs (Intel Xeon 6975P-C).", "Our DFT code, r²SCAN DFPT Γ-point phonons, permittivity and Born charges with their ground state (48 atoms, 3×3×3 k-mesh, further k-points of its own for the field's response): 13 s on one H100 GPU.", "pydefect, finite-size charge corrections, 167 runs: 2 to 3 s each on 4 vCPUs, summing to 5.8 min.", "Its runs, timed or not, include those on the perfect crystal, and any on an element, but not those behind its hull of competing phases."]}}